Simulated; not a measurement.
{"formula": "NH4GaF4", "space_group": "I4/mcm", "property": "Seebeck coefficient against doping and temperature", "of": {"carriers": "electrons"}, "method": {"name": "Boltzmann equation at a constant relaxation time, on HSE06's bands with spin–orbit coupling, as our own script fitted them to its levels and r²SCAN's", "program": "The DFT code and BoltzTraP2 26.3.1", "known_error": "In our only tests with gaps over 1 eV in r²SCAN, on three oxides and TiCoSb, whose gaps reach 2.2 eV, it fell short of all 14 measured coefficients, typically by a third."}, "notes": ["BoltzTraP2 interpolated the bands from 65 k-points that symmetry leaves distinct, and misses further points near the edges by about 2 meV.", "Each mass is that of one parabolic band with as many electrons and the same conductivity or Seebeck coefficient.", "The values without an axis are for grains of all orientations side by side.", "While one sign of carrier conducts, the coefficient depends on how the relaxation time changes with energy, and not on its length. The second set of values has scattering in proportion to the density of states, which in doped crystals missed measurements by more, nearly always falling short, and sometimes had the wrong sign.", "The highest power factor is sought among the dopings of 10¹⁷ to 10²¹ per cm³ that give the coefficient the carriers' own sign, and leave the Fermi level within 0.5 eV of the gap.", "Doping only moves the Fermi level in the static crystal's bands, which is crude at 10²¹ per cm³. Phonon drag and polarons are left out, and whether the crystal can be so doped or so heated isn't calculated.", "The remaining notes are on the crystal's structure and ground state.", "A real form can lie above another if it is made at high pressure or temperature. DFT can also misrank two forms, as r²SCAN puts rutile above anatase, and hcp Co above bcc.", "The gap in r²SCAN+rVV10 is typically 20 to 30% too narrow, by our tests."], "caution": "Some of these results are doubtful; see the notes after them.", "structure": {"cell": {"a": 5.218, "c": 12.646}, "sites": [["N", "4b", 0, 0.5, 0.25], ["H", "16l", 0.1123, 0.6123, 0.2026], ["Ga", "4c", 0, 0, 0], ["F", "8f", 0, 0, 0.1452], ["F", "8h", 0.1825, 0.6825, 0]], "relaxed_in": "r²SCAN+rVV10", "starting_structure": "a calculated one from the Materials Project"}, "values": {"net_doping_per_cm3": [1e+18, 1e+19, 1e+20, 1e+21], "seebeck_coefficient_microvolt_per_K": {"300 K": [-409, -218, -71, null], "600 K": [-499, -303, -127, null], "900 K": [-552, -355, -170, null]}, "seebeck_coefficient_with_scattering_by_density_of_states_microvolt_per_K": {"300 K": [-360, -175, -47, null], "600 K": [-451, -257, -92, null], "900 K": [-504, -308, -129, null]}, "seebeck_coefficient_by_axis_microvolt_per_K": {"a": {"300 K": [-409, -218, -71, null], "600 K": [-499, -303, -128, null], "900 K": [-552, -355, -170, null]}, "c": {"300 K": [-408, -217, -70, null], "600 K": [-498, -302, -126, null], "900 K": [-550, -353, -168, null]}}, "conductivity_over_relaxation_time_1e18_per_ohm_m_s": {"300 K": [0.054, 0.54, 5.2, null], "600 K": [0.053, 0.53, 5.2, null], "900 K": [0.052, 0.52, 5.1, null]}, "conductivity_over_relaxation_time_by_axis_1e18_per_ohm_m_s": {"a": {"300 K": [0.054, 0.54, 5.3, null], "600 K": [0.053, 0.53, 5.2, null], "900 K": [0.053, 0.53, 5.2, null]}, "c": {"300 K": [0.053, 0.53, 5.1, null], "600 K": [0.052, 0.52, 5.0, null], "900 K": [0.051, 0.5, 4.9, null]}}, "fermi_level_above_the_conduction_band_bottom_eV": {"300 K": [-0.06, 0.01, 0.15, null], "600 K": [-0.17, -0.04, 0.13, null], "900 K": [-0.3, -0.12, 0.1, null]}, "conductivity_mass_in_electron_masses": {"300 K": [0.52, 0.52, 0.54, null], "600 K": [0.53, 0.53, 0.54, null], "900 K": [0.54, 0.54, 0.55, null]}, "seebeck_mass_in_electron_masses": {"300 K": [0.52, 0.52, 0.52, null], "600 K": [0.52, 0.52, 0.52, null], "900 K": [0.52, 0.52, 0.53, null]}, "highest_power_factor_over_relaxation_time_1e10_W_per_m_K2_s": {"300 K": 3.0, "600 K": 8.4, "900 K": 15}, "doping_at_that_power_factor_per_cm3": {"300 K": 3e+19, "600 K": 9e+19, "900 K": 2e+20}, "seebeck_coefficient_at_that_power_factor_microvolt_per_K": {"300 K": -129, "600 K": -132, "900 K": -135}, "gap_of_these_bands_eV": 7.85}, "ground_state": {"method": "r²SCAN+rVV10", "program": "dft", "energy_above_hull_meV_per_atom": 26, "magnetic_order": "none"}, "notes_on_the_results": {"notes": ["The bands are r²SCAN's, corrected by a fit to HSE06's own levels at 62 k-points. Near the edges the fit misses a point that is left out of it by about 19 meV, on average.", "The bands have a gap of 7.85 eV, against a gap of 6.44 eV in r²SCAN with spin–orbit coupling.", "Within 0.3 eV of their bottom, the conduction bands have minima at Γ (one valley). Near the valence band's top the fit misses one of HSE06's own levels by 35 meV.", "A null Seebeck coefficient at one doping is where the Fermi level would lie over 0.5 eV beyond the gap, which wasn't calculated.", "The remaining notes are on the crystal's structure and ground state.", "The crystal lies 26 meV per atom above another structure of this formula, one built by analogy with a form of NH₄AlF₄, in space group P4_2/mbc."]}, "run_times": {"this_property": ["r²SCAN single point, 2 runs (20 atoms): 7 s (75 k-points) and 10 s (200 k-points) on 4 vCPUs (AMD EPYC).", "r²SCAN single point with band energies, 2 runs (20 atoms, 75 k-points): 7 s (bands at 10 k-points) and 10 s (bands at 38 k-points) on 4 vCPUs (AMD EPYC).", "r²SCAN+SOC single point with band energies, 5 runs (20 atoms, 75 k-points): from 6 s (bands at 4 k-points) to 12 s (bands at 43 k-points) on 16 vCPUs (AMD EPYC), summing to 43 s.", "Gaussian-process model of a hybrid's correction to the bands, 5 runs: 1 to 3 s each on 4 vCPUs (AMD EPYC), summing to 8 s.", "HSE06+SOC single point with band energies, 4 runs (20 atoms, 32 k-points, light settings): from 51 s to 71 s (both of those: bands at 12 k-points) on 16 vCPUs (AMD EPYC), summing to 4.2 min.", "BoltzTraP2, band interpolation and Boltzmann transport (20 atoms, 15 bands, 65 irreducible k-points): 6 s on 4 vCPUs (AMD EPYC).", "BoltzTraP2, band interpolation and search for valleys (20 atoms, 15 bands, 65 irreducible k-points): 2 s on 4 vCPUs (AMD EPYC).", "Together these used 82 vCPU-minutes."]}}